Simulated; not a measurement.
{"formula": "Ti2Pd2In", "space_group": "P4/mbm", "property": "magnetic ground state among collinear orders", "method": {"name": "r²SCAN", "program": "dft", "known_error": "On metals with no moment on V to Ni or in an f shell in our tests, it told rightly whether a magnet has a net moment or is an antiferromagnet in 4 of 7, gave moments to 7 of 18 that have no magnetic order, and made weak magnets' moments several times too large. Its competing phases and elements may have used any of our builds. Put on one zero, their energies agreed within 0.13 meV per atom in nine of ten, but about one magnetic run in fifty ended in another state."}, "notes": ["The moments are spins alone, and a site's is that within a sphere whose radius is about 0.4 of its atom's shortest bond.", "The polarisation is averaged over about 0.1 eV."], "caution": "Some of these results are doubtful; see the notes after them.", "structure": {"cell": {"a": 7.343, "c": 3.141}, "sites": [["Ti", "4g", 0.1673, 0.6673, 0], ["Pd", "4h", 0.3701, 0.8701, 0.5], ["In", "2b", 0, 0, 0.5]], "relaxed_in": "r²SCAN", "starting_structure": "a calculated one from the Alexandria database"}, "values": {"magnetic_order": "ferromagnetic", "kind_of_order_is_decided_in_this_method": false, "net_moment_μB_per_formula_unit": 0.15, "magnetisation_T": 0.02, "site_moments_μB": {"Ti": 0.05}, "spin_polarisation_at_fermi_level_percent": 19, "list_of_orders": [{"order": "parallel spins (0.2 μB on Ti)", "energy_meV_per_magnetic_atom": 0}, {"order": "spins opposed in half of the Ti–Ti pairs at 3.90 Å (0.2 μB on Ti)", "energy_meV_per_magnetic_atom": 0.6}, {"order": "spins opposed in all of the Ti–Ti pairs at 3.90 Å (0.2 μB on Ti)", "energy_meV_per_magnetic_atom": 4.3}, {"order": "no moments", "energy_meV_per_magnetic_atom": 7.8}]}, "ground_state": {"method": "r²SCAN", "program": "dft", "energy_above_hull_meV_per_atom": 7}, "notes_on_the_results": {"notes": ["By their coarse meshes of k-points, the list's energies can be several meV off.", "The crystal lies 7 meV per atom above another structure of this formula, one built by analogy with a form of Ti₂Ni₂In, in space group P4_2/mnm.", "The magnetic order is undecided, since the lowest states are too close to rank with confidence. The values are for one of them. DFT often gives a metal weak moments that the real one lacks, so this one's may not be real.", "This is the lowest state found from 12 collinear starts. The list's distances and energies, per Ti, are from rougher runs with fewer k-points, on the structure to which parallel spins first relaxed. With the two compared states relaxed and with the full k-points, the best other state lies within 0.1 meV per Ti of it."]}}